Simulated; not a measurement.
{"formula": "CdS", "space_group": "P6_3mc", "property": "infrared spectrum", "method": {"name": "r²SCAN+rVV10, from the harmonic vibrations at Γ and the Born charges, with the response to a field in r²SCAN", "program": "dft", "known_error": "In our tests of r²SCAN on 200 measured infrared and Raman lines of 41 crystals, half of the frequencies were within 1.6% and nine in ten within 7%, soft ones worst, but no intensity was compared with a measurement."}, "notes": ["By symmetry, the optical modes are 2E2, seen in Raman spectra alone; A1 + E1, seen in both Raman and infrared spectra; and 2B1, seen in neither.", "The lines are at their harmonic, transverse frequencies. Stability away from Γ wasn't calculated. Intensities are areas, averaged over directions and for a mole of the formula as it's written. A relative one has the largest as 100, and is null where symmetry forbids the line. Brackets give the direction of the field that is absorbed. Only the main shares of the kinetic energy are given. A line with no motion named may still stretch bonds.", "The remaining notes are on the crystal's structure and ground state.", "The gap in r²SCAN+rVV10 is typically 20 to 30% too narrow, by our tests."], "values": {"infrared_active_lines": 2, "strongest_line_cm-1": 238, "its_intensity_km_per_mol": 355, "total_intensity_km_per_mol": 545, "highest_polar_longitudinal_frequency_cm-1": 300, "lines": [{"frequency_cm-1": 40, "symmetry": "E2", "relative_intensity": null, "raman_active": true, "kinetic_energy": "Cd 83%, S 17%"}, {"frequency_cm-1": 134, "symmetry": "B1", "relative_intensity": null, "raman_active": false, "kinetic_energy": "Cd 97%"}, {"frequency_cm-1": 229, "symmetry": "A1 (∥ c)", "relative_intensity": 54, "raman_active": true, "kinetic_energy": "S 78%, Cd 22%", "motion": "stretches Cd–S"}, {"frequency_cm-1": 238, "symmetry": "E1 (⊥ c)", "relative_intensity": 100, "raman_active": true, "kinetic_energy": "S 78%, Cd 22%", "motion": "stretches Cd–S"}, {"frequency_cm-1": 252, "symmetry": "E2", "relative_intensity": null, "raman_active": true, "kinetic_energy": "S 83%, Cd 17%", "motion": "stretches Cd–S"}, {"frequency_cm-1": 300, "symmetry": "B1", "relative_intensity": null, "raman_active": false, "kinetic_energy": "S 97%", "motion": "stretches Cd–S"}]}, "measured": ["Measured: zone-centre LO phonon 305 cm⁻¹ (wurtzite, A1, approximate).", "Measured: zone-centre LO phonon 306 cm⁻¹ (wurtzite)."], "structure": {"cell": {"a": 4.146, "c": 6.731}, "sites": [["Cd", "2b", "1/3", "2/3", 0], ["S", "2b", "1/3", "2/3", 0.3773]], "relaxed_in": "r²SCAN+rVV10", "starting_structure": "a measured one from the Crystallography Open Database"}, "ground_state": {"method": "r²SCAN+rVV10", "program": "dft", "energy_above_hull_meV_per_atom": 0, "magnetic_order": "none"}, "notes_on_the_results": {"notes": ["The measured lines, matched by symmetry and order, are as quoted by Kumar et al. (PMC3484031).", "The Born charges, as means over directions and each element's atoms, are 2.16 for Cd and −2.16 for S."]}, "run_times": {"this_property": ["r²SCAN+rVV10 finite-difference Γ-point phonons with their ground state (4 atoms, 196 k-points): 87 s on 4 vCPUs (Intel Xeon).", "r²SCAN DFPT permittivity and Born charges with their ground state (4 atoms, 196 k-points, 600-point k-mesh for the field's response in a reduced basis): 86 s on 4 vCPUs (Intel Xeon).", "Together these used 12 vCPU-minutes."]}}